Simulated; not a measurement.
{"formula": "SiP2O7", "space_group": "Pa-3", "property": "the electronic and static permittivities, Born charges and optical vibrations at Γ", "method": {"name": "the dielectric response, starting from the crystal as relaxed in r²SCANh", "program": "our DFT code", "run_in": "r²SCANh", "as_run": ["Our DFT code calculated the response to a field and the vibrations at Γ by perturbation theory in r²SCANh, for the relaxed crystal."], "by_quantity": ["birefringence: r²SCANh, of the electrons alone, at long wavelengths; in size", "refractive index: r²SCANh, of the electrons alone, at long wavelengths"], "in_general": "Perturbation theory gives the electronic permittivity and, except in most magnets, the Born charges. Where it can't take the ground state's functional, another stands in. Harmonic vibrations give the ions' part. Against measurements, r²SCAN's electronic permittivity was typically 5% off (HSE06's 2%), at worst 31% high or 66% low, and the top frequency 3%. Across 120 crystals, r²SCAN's static permittivity was typically 4% off below 20, and 21% above. Our DFT code gives the electrons' response and force constants. A repeat uses VASP. Our own scripts take slopes where runs give only forces or Berry phases, impose symmetry and sum rules, find the modes, and apply Gonze and Lee's formulas.", "caveats": ["This is the small average cell, with straight P–O–P links. The real cubic crystal has a cell 27 times as large, in which most are bent."]}, "notes": ["Our DFT code calculated the response to a field and the vibrations at Γ by perturbation theory in r²SCANh, for the relaxed crystal."], "values": {"electronic_permittivity": 2.52, "static_permittivity": 6.3, "refractive_index": 1.588, "birefringence": 0, "lowest_optical_vibration_at_Γ_in_cm⁻¹": 97, "highest_vibration_at_Γ_without_the_longitudinal_shift_in_cm⁻¹": 1381, "highest_vibration_at_Γ_with_the_longitudinal_shift_in_cm⁻¹": 1381}, "structure": {"cell": {"a": 7.645}, "sites": [["Si", "4a", 0, 0, 0], ["P", "8c", 0.3807, 0.3807, 0.3807], ["O", "4b", 0.5, 0.5, 0.5], ["O", "24d", 0.0611, 0.6946, 0.3979]], "relaxed_in": "r²SCANh", "starting_structure": "a calculated one from the Materials Project"}, "notes_on_the_results": {"notes": ["Electronic permittivity ε∞, with the ions held: 2.52. Well below the gap and above the vibrations, the mean gives a refractive index of 1.588.", "Born charges in e, as means over directions: Si +4.55, P +3.94, O1 −1.92 (principal values −3.91, −0.93 and −0.93), O2 −1.75 (principal values −3.03, −1.14 and −1.08).", "Static permittivity, with the ions free and the cell held: 6.30. Of the 3.78 that the ions add to the mean, 1.51 comes from the vibration at 450 cm⁻¹ (kinetic energy 57% O and 36% Si), 1.27 from that at 457 cm⁻¹ (65% O, 20% Si and 16% P) and 0.39 from that at 1219 cm⁻¹ (69% O and 31% P). The polar vibrations' mean frequency, weighted by what each adds and taken over inverse squares, is 451 cm⁻¹. That leaves out those under 145 cm⁻¹, which together add only 0.04.", "Optical vibrations at Γ, without the longitudinal shift, run from 97 to 1381 cm⁻¹, and number 117. The lowest one's kinetic energy is 99% O, and the highest one's 70% O and 30% P. With the field that a long polar wave brings, the polar vibrations reach 1367 cm⁻¹ at most, so the highest frequency is still the 1381 of one that isn't polar."]}, "run_times": {"this_calculation": ["Our DFT code, r²SCANh DFPT Γ-point phonons with their ground state (40 atoms, 3×3×3 k-mesh): 35 min on 32 vCPUs (Intel Xeon).", "Our DFT code, r²SCANh single point (40 atoms, 2×2×2 k-mesh): 10 s on 16 vCPUs (AMD EPYC).", "Our DFT code, r²SCANh DFPT permittivity and Born charges with their ground state (40 atoms, 2×2×2 k-mesh): 5.4 min on 16 vCPUs (AMD EPYC).", "Together these used 20 vCPU-hours."]}}